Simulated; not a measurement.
{"formula": "Li3NbO4", "space_group": "I-43m", "property": "core-level shift in X-ray photoemission", "of": {"line": "Li 1s", "reference": "lithium, in space group 229"}, "method": {"name": "r²SCAN without spin–orbit coupling, with a core electron taken out of one atom in a supercell of 64 atoms, and the valence electrons relaxed (ΔSCF). Our own script subtracts the reference crystal's result", "program": "VASP 6.6.1, with our DFT code and pydefect 0.10.1 for a charged supercell's images", "known_error": "In our tests on 16 lines of oxides with a gap, 11 shifts were 0.4 to 1.5 eV above the measured ones, by 1.1 on average, and the others, which were Ti's and those of the narrow-gap Bi₂O₂Se, were up to 0.8 below them."}, "notes": ["The hole leaves the supercell charged. The screening part includes a correction of +0.66 eV for its periodic images, with the electrons' permittivity of 3.7 that our DFT code gives in r²SCAN.", "Counted from the valence band's top, as the known error's measurements of such crystals are too, a shift tells as much of that top as of the atom's charge. Counted from the Fermi level, as most spectra are, the line would lie higher by up to that top's real distance from the conduction band. The top is r²SCAN's, whose error differs between kinds of state, so a small shift between two crystals with unlike tops may be the functional's.", "A positive shift is a higher binding energy than the reference's. The initial-state part is from the level's depth in the ground state, and the screening part is positive where the hole is screened less well than in the reference. Satellites, vibrations and surfaces are left out.", "The level's depth is from the crystal's own cell, and the screening part from two runs of the supercell with the same settings, with the hole and without. There the hole's atom is a species of its own, and the others may have softer PAW files.", "The reference was calculated at its measured structure.", "The remaining notes are on the crystal's structure and ground state.", "In a wide-gap oxide of Ti, V, Nb, Ta, Mo or W, the gap in r²SCAN is typically 0 to 15% below the measured edge of absorption, by our tests."], "values": {"binding_energy_from_the_valence_band_top_eV": 52.55, "binding_energy_shift_eV": -2.15, "initial_state_part_eV": -4.52, "screening_part_eV": 2.38, "counted_from": "the valence band's top", "reference_counted_from": "the Fermi level"}, "structure": {"cell": {"a": 8.397}, "sites": [["Li", "24g", 0.1211, 0.1211, 0.3937], ["Nb", "8c", 0.3594, 0.3594, 0.3594], ["O", "8c", 0.1134, 0.1134, 0.1134], ["O", "24g", 0.123, 0.123, 0.6372]], "relaxed_in": "r²SCAN", "starting_structure": "a measured one from the Crystallography Open Database"}, "ground_state": {"method": "r²SCAN", "program": "our DFT code", "energy_above_hull_meV_per_atom": 0, "magnetic_order": "none"}, "run_times": {"this_property": ["Our DFT code, r²SCAN DFPT permittivity and Born charges with their ground state (32 atoms, 32 k-points, 32-point k-mesh for the density and further k-points of its own for the field's response): 12 s on 16 vCPUs (AMD EPYC).", "pydefect, image-charge correction: 1 s on 4 vCPUs (AMD EPYC).", "Its runs, timed or not, include those on its reference."]}}